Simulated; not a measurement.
{"formula": "Ni8In2P", "space_group": "P4/mmm", "property": "magnetic moments under pressure", "method": {"name": "r²SCAN, from cells of slightly less and more volume with the shape and atoms relaxed, at 0 K", "program": "dft", "known_error": "In our tests of r²SCAN on three strongly magnetic metals, the net moment's fall with pressure was within 12% of the measured one in two of them, but three times too small in YFe₂, and in 29 crystals whose d ln m/d ln V was 1 or more, another meta-GGA found no magnetic order in half, and typically differed by a factor of two in the rest."}, "caution": "The crystal's structure or ground state is in some doubt; see the notes after the results.", "values": {"log_moment_slope_with_log_volume": 5.69, "hydrostatic_bulk_modulus_GPa": 182}, "structure": {"cell": {"a": 3.662, "c": 10.097}, "sites": [["Ni", "2e", 0, 0.5, 0.5], ["Ni", "2g", 0, 0, 0.3181], ["Ni", "4i", 0, 0.5, 0.1252], ["In", "2h", 0.5, 0.5, 0.3133], ["P", "1a", 0, 0, 0]], "relaxed_in": "r²SCAN", "starting_structure": "a guess, made by putting other elements into a structure that a learned potential had relaxed, and scaling its cell"}, "ground_state": {"method": "r²SCAN", "program": "dft", "energy_above_hull_meV_per_atom": 31, "magnetic_order": "ferromagnetic", "kind_of_order_is_decided_in_this_method": false}, "notes_on_the_results": {"notes": ["With 2% less and more volume (steps of 0.02 in ln V), and the shape and atoms relaxed, in the same magnetic order, the pressure changes by +3.82 and −3.46 GPa, which is a bulk modulus of 182 GPa. Each 1% of volume changes a by 0.33% and c by 0.34%.", "The integral of the spin density's size, which is 0.07 μB per atom, changes by −11.11% when squeezed and by +11.65% when stretched, so d ln m/d ln V is 5.69. The net moment changes by −0.037 and +0.038 μB per formula unit.", "The remaining notes are on the crystal's structure and ground state.", "The magnetic order is undecided, since the lowest states are too close to rank with confidence. DFT often gives a metal weak moments that the real one lacks, so this one's may not be real."]}, "run_times": {"this_property": ["r²SCAN relaxation in a fixed cell, 5 runs (11 atoms, 726 k-points, spin-polarised): from 29 s (2 steps) to 68 s (4 steps) on 16 vCPUs (Intel Xeon), summing to 4.1 min."]}}